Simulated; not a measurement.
{"formula": "NaTlNpCl5", "space_group": "C2/c", "property": "magnetic ground state among collinear orders", "method": {"name": "r²SCAN+rVV10", "program": "dft", "known_error": "On compounds of Ce, Yb and the actinides in our tests, it told rightly whether a magnet has a net moment or is an antiferromagnet in 29 of 41, and gave moments to 30 of 43 that have no magnetic order."}, "notes": ["The moments are spins alone, and a site's is that within a sphere whose radius is about 0.4 of its atom's shortest bond.", "The values with spin–orbit coupling rest on a further run, with no atom moved and the spins started along c. All the others leave it out. A small change in an actinide's spin doesn't show that the coupling matters little.", "A partly filled 5f shell has several states in r²SCAN, and a calculation can end in one that is up to 0.1 eV per atom above the lowest, with another gap and another ranking of the magnetic orders.", "The moments on neptunium are the spins alone, without the orbital moment, which opposes the spin and is usually as large or larger. The real moments on neptunium, and their order, may be quite different, or they may vanish.", "r²SCAN puts the filled 5f levels of neptunium too high and the empty ones too low, so the real gap may be much wider than r²SCAN's, as it was by 1.5 to 2 eV in our tests of three dioxides.", "With spin–orbit coupling a gap in r²SCAN+rVV10 is usually too narrow, so it needn't be nearer the real one than the gap without."], "caution": "Some of these results are doubtful; see the notes after them.", "values": {"magnetic_order": "ferromagnetic", "kind_of_order_is_decided_in_this_method": false, "net_moment_μB_per_formula_unit": 4.0, "magnetisation_T": 0.19, "site_moments_μB": {"Np": 3.68}, "with_spin_orbit": {"sizes_of_spin_moments_μB": {"Np": 3.55}, "net_spin_moment_μB_per_formula_unit": 3.88}, "without_it_on_the_same_k_points": {"sizes_of_spin_moments_μB": {"Np": 3.68}, "net_spin_moment_μB_per_formula_unit": 4.0}, "list_of_orders": [{"order": "spins opposed in none of the Np–Np pairs at 4.84 Å and all at 7.57 Å", "energy_meV_per_magnetic_atom": -0.9}, {"order": "spins opposed in none of the Np–Np pairs at 4.84 Å and half at 7.57 Å", "energy_meV_per_magnetic_atom": -0.5}, {"order": "spins opposed in half of the Np–Np pairs at 4.84 Å and none at 7.57 Å", "energy_meV_per_magnetic_atom": -0.1}, {"order": "parallel spins", "energy_meV_per_magnetic_atom": 0}, {"order": "spins opposed in all of the Np–Np pairs at 4.84 Å and all at 7.57 Å", "energy_meV_per_magnetic_atom": 0.4}]}, "structure": {"cell": {"a": 8.56, "b": 12.49, "c": 9.682, "beta": 106.62}, "sites": [["Na", "4e", 0, 0.3287, 0.25], ["Tl", "4e", 0, 0.6345, 0.25], ["Np", "4a", 0, 0, 0], ["Cl", "4e", 0, 0.8937, 0.25], ["Cl", "8f", 0.1331, 0.1883, 0.1179], ["Cl", "8f", 0.1858, 0.4374, 0.4756]], "relaxed_in": "r²SCAN+rVV10", "starting_structure": "a calculated one from the Alexandria database"}, "ground_state": {"method": "r²SCAN+rVV10", "program": "dft", "energy_above_hull_meV_per_atom": 100}, "notes_on_the_results": {"notes": ["By their coarse meshes of k-points, the list's energies can be several meV off.", "The magnetic order is undecided, since the lowest states are too close to rank with confidence. One of them has opposed spins and no net moment, and the values are for another.", "This is the lowest state found from 11 collinear starts. The list's distances and energies, per Np, are from rougher runs with fewer k-points, on the structure relaxed from parallel spins. With the full k-points, and relaxed only where that promised a gain, the best other state lies within 0.1 meV per Np of it. In the rougher runs, an opposed order at +0.4 meV per Np has a gap in r²SCAN+rVV10 that is 0.09 eV wider than parallel spins'. The list leaves out further states, from 0.0 up."]}}